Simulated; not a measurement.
{"formula": "Rb3BiPu2O9", "space_group": "P3m1", "property": "refractive index and optical absorption", "method": {"name": "r²SCAN by independent particles, moved to HSE06's gap, without excitons, local fields, phonons or spin–orbit coupling", "program": "dft", "known_error": "We have no test on magnets, and in our tests on 54 other crystals with direct gaps over 1.2 eV, it missed the refractive index measured below the gap by 3% on average."}, "notes": ["Spin–orbit coupling, which is left out, splits a partly filled f shell, and may change the gap and this spectrum markedly.", "The onsets share the error of HSE06's gap. We have no test on such magnets, and in our tests on four magnetic dioxides of actinides HSE06 missed the measured gap by 0.3 eV on average.", "The remaining notes are on the crystal's structure and ground state.", "A partly filled 5f shell has several states in r²SCAN, and a calculation can end in one that is up to 0.1 eV per atom above the lowest, with another gap and another ranking of the magnetic orders. An order of the 5f electrons can distort a crystal far more here than it really does: in our tests it strained a cubic one by 3.5%.", "r²SCAN puts the filled 5f levels of plutonium too high and the empty ones too low, so the real gap may be much wider than r²SCAN's, as it was by 1.5 to 2 eV in our tests of three dioxides.", "With spin–orbit coupling a gap in r²SCAN is usually too narrow, so it needn't be nearer the real one than the gap without.", "r²SCAN can choose the wrong magnetic order, or give one to a crystal that really has none."], "caution": "Some of these results are doubtful; see the notes after them.", "values": {"refractive_index_at_long_wavelengths": 2.39, "electronic_permittivity": 5.72, "refractive_index_at_589_nm": 2.65, "refractive_index_at_589_nm_by_polarisation": {"across c": 2.65, "along c": 2.63}, "birefringence_at_long_wavelengths": 0.004, "birefringence_at_589_nm": 0.019, "abbe_number": null, "onset_of_direct_absorption_at_1_per_μm_eV": 2.36, "onset_above_band_gap_eV": 0.26, "onset_of_direct_absorption_at_10_per_μm_eV": 2.69, "direct_absorption_at_589_nm_per_μm": 0, "efficiency_of_an_ideal_solar_cell_0.5_μm_thick_by_direct_absorption_percent": 11.7}, "structure": {"cell": {"a": 6.132, "c": 7.545}, "sites": [["Rb", "1a", 0, 0, 0], ["Rb", "1b", "1/3", "2/3", 0.3291], ["Rb", "1c", "2/3", "1/3", 0.652], ["Bi", "1a", 0, 0, 0.509], ["Pu", "1b", "1/3", "2/3", 0.8277], ["Pu", "1c", "2/3", "1/3", 0.1501], ["O", "3d", 0.172, 0.828, 0.6714], ["O", "3d", 0.5056, 0.4944, 0.9954], ["O", "3d", 0.8168, 0.1832, 0.3018]], "relaxed_in": "r²SCAN", "starting_structure": "a calculated one from the Alexandria database"}, "ground_state": {"method": "r²SCAN", "program": "dft", "energy_above_hull_meV_per_atom": 38, "magnetic_order": "ferrimagnetic"}, "notes_on_the_results": {"notes": ["Every transition is moved up by 1.30 eV, which makes the least direct gap 2.36 eV, as in HSE06. The band gap in HSE06 is 2.10 eV, and without phonons nothing is absorbed between the two.", "The transition across r²SCAN's least direct gap, at H, is forbidden or nearly so: its Kane energy 2|p|²/m is under 0.01 eV. No transition at that point up to 3.0 eV higher has a mean Kane energy of 1 eV.", "Some polarisation reaches 1 per μm at 2.36 eV, and at 2.61 eV all of them do, a spread of 0.25 eV. By axis, it is first reached at 2.36 eV across c and 2.61 eV along c. In between, the strongest absorption falls back to 0.59 per μm, at 2.54 eV.", "Up to 9 eV, the mean ε₂, smoothed by 0.1 eV, has peaks of 3.1 at 2.9 eV, 11 at 3.8 eV and 5.9 at 6.1 eV.", "The mean index rises by 0.3499 from 656 to 486 nm, for an Abbe number of 4.7, which doesn't count, since the crystal absorbs at or near those wavelengths.", "Sunlight (AM1.5G) offers 12.5 mA/cm² above the band gap of 2.10 eV, of which a film 500 nm thick on a mirror, with no reflection at its front, absorbs 7.2 by direct transitions. With only the radiative loss of a perfect absorber with that gap, a film's efficiency would be 11.7%. That is as uncertain as the absorption near the edge.", "The shift exceeds the gap that it corrects, so the strength of the absorption near the edge is uncertain. Where that absorption is strong, the index is uncertain too, even at long wavelengths. In a magnet one shift for all transitions is crude, and those within an ion's own shell, which colour many such crystals, are missing. With Bi and Pu, spin–orbit coupling could lower the edge by anything from almost nothing to about 1.2 eV, and no value from this spectrum is corrected for that. If p, d or f levels of Bi and Pu form a band edge, spin–orbit coupling mixes them, which can brighten a weak or forbidden transition, though not one that parity forbids, and can shrink the spread between polarisations. r²SCAN misplaces the f levels of Pu, so the transitions from or to them are unreliable.", "The remaining notes are on the crystal's structure and ground state.", "The crystal's relaxation began in space group P-3m1 with 15 atoms in the primitive cell, and didn't keep that symmetry.", "The ground state's moments on plutonium are the spins alone, without the orbital moments that spin–orbit coupling brings. The real moments on plutonium, and their order, may be quite different, or they may vanish.", "Against the structure on which the magnetic orders were first compared, the lowest one's relaxation shifts atoms by up to 0.13 Å."]}, "run_times": {"this_property": ["HSE06 single point with band energies, 2 runs (15 atoms, 36 k-points, bands at 4 k-points, spin-polarised): 6.9 min each on 16 vCPUs (Intel Xeon).", "PBEsol+U single point, 2 runs (15 atoms, 18 k-points, spin-polarised): 19 to 24 s each on 4 vCPUs (Intel Xeon).", "PBEsol+U search for the lowest filling of the orbitals (15 atoms, 18 k-points, spin-polarised, light settings): 2.1 min on 4 vCPUs (Intel Xeon).", "r²SCAN single point with independent-particle optics, 2 runs (15 atoms, 144 k-points, spin-polarised): 3.2 min (1 k-point for the optics, 45 empty bands) and 30 min (75 empty bands, k·p interpolation between the k-points) on 4 vCPUs (Intel Xeon).", "Together these used 6.1 vCPU-hours."]}}